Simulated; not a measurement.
{"formula": "Cs3Sb2Br9", "space_group": "P-3m1", "property": "the gap and the moments in HISS, a hybrid with two range separations", "method": {"name": "a middle-range hybrid, starting from the crystal as relaxed in r²SCAN+rVV10", "program": "dft", "run_in": "HISS", "in_general": "HISS has exact exchange only at middle range (Lucero et al., 2012). Spin–orbit coupling and zero-point motion are left out. Allowing for those, in our tests it usually beat HSE06 in main-group semiconductors above 1.5 eV (tetrahedral ones mostly within 0.3), copper and silver halides, and wide-gap ionic crystals, though there it stays too narrow. Narrower gaps were too wide, and transition-metal oxides' by up to 3 eV. The DFT code gives the levels and the moments, and our own scripts find the band edges among them.", "caveats": ["The authors of HISS fitted its three parameters partly to the band gaps of a small set of solids, and this crystal may have been among them."]}, "notes": ["The DFT code calculated the crystal as relaxed in r²SCAN+rVV10, with no atom moved, in HISS, which has exact exchange only at middle range, on PBE: at most 36%, where two electrons are 0.8 Å apart, and none where they meet or are far apart."], "values": {"band_gap_by_HISS_in_eV": 2.6, "excess_of_the_least_direct_gap_over_the_band_gap_by_HISS_in_eV": 0}, "structure": {"cell": {"a": 7.829, "c": 9.668}, "sites": [["Cs", "1a", 0, 0, 0], ["Cs", "2d", "1/3", "2/3", 0.3305], ["Sb", "2d", "1/3", "2/3", 0.8087], ["Br", "3e", 0.5, 0, 0], ["Br", "6i", 0.1676, 0.8324, 0.6602]], "relaxed_in": "r²SCAN+rVV10", "starting_structure": "a measured one from the Crystallography Open Database"}, "notes_on_the_results": {"notes": ["Band gap (HISS): 2.60 eV, direct, at Γ. r²SCAN+rVV10's own gap is 2.01 eV, and direct."]}, "run_times": {"this_calculation": ["HISS single point with band energies (14 atoms, 18 k-points, bands at 2 k-points): 76 s on 16 vCPUs (Intel Xeon)."]}}